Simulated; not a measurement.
{"formula": "KHgPdF6", "space_group": "C2", "property": "effective masses", "method": {"name": "r²SCAN without spin–orbit coupling or phonons, as the bare bands' conductivity masses, averaged over each edge's carriers at 300 K", "program": "The DFT code and BoltzTraP2 26.3.1"}, "notes": ["A carrier's mass is the harmonic mean over directions.", "The distance to the next band is the least at one k-point, among the states within 0.1 eV of the edge.", "A density-of-states mass is that of one band with both spins which would hold as many carriers.", "Spin–orbit coupling on its heavy atoms can change the masses markedly.", "The moments are held in their order, which a real crystal may have lost at 300 K. Another order, even of nearly the same energy, can halve or double a heavy mass.", "Values are capped at 50 mₑ. A heavier mass is only rough, and the interpolation's noise can make it far too light.", "Coordinates of k are in the reciprocal axes of the conventional cell.", "The remaining notes are on the crystal's structure and ground state.", "r²SCAN can choose the wrong magnetic order, or give one to a crystal that really has none."], "caution": "Some of these results are doubtful; see the notes after them.", "structure": {"cell": {"a": 6.085, "b": 9.732, "c": 5.4, "beta": 91.84}, "sites": [["K", "2a", 0, 0, 0], ["Hg", "2b", 0, 0.6773, 0.5], ["Pd", "2b", 0, 0.3311, 0.5], ["F", "4c", 0.1413, 0.4793, 0.6939], ["F", "4c", 0.1521, 0.1887, 0.6965], ["F", "4c", 0.2086, 0.8198, 0.7264]], "relaxed_in": "r²SCAN", "starting_structure": "a calculated one from the Alexandria database"}, "values": {"electron_mass_mₑ": 25, "electron_masses_by_direction_mₑ": {"at 8° from [101]": 14, "along b": 26, "along [10−1]": "over 50"}, "electron_density_of_states_mass_mₑ": 10, "effective_density_of_conduction_states_at_300_K_per_cm3": 8.4e+20, "conduction_bottom_at": "zone-boundary point k = (0, 1, 0.5)", "distance_to_the_next_conduction_band_of_its_spin_eV": 0.96, "distance_to_the_conduction_bottom_of_the_other_spin_eV": 0.32, "hole_mass_mₑ": 32, "hole_masses_by_direction_mₑ": {"at 10° from [10−1]": 14, "at 17° from [101]": "over 50", "along b": "over 50"}, "hole_density_of_states_mass_mₑ": 18, "effective_density_of_valence_states_at_300_K_per_cm3": 1.9e+21, "valence_top_at": "zone-boundary point k = (0, 0, 0.5)", "distance_to_the_next_valence_band_of_its_spin_eV": 1.06, "distance_to_the_valence_top_of_the_other_spin_eV": 0.93}, "ground_state": {"method": "r²SCAN", "program": "dft", "energy_above_hull_meV_per_atom": 68, "magnetic_order": "ferromagnetic", "kind_of_order_is_decided_in_this_method": false}, "notes_on_the_results": {"notes": ["Electrons, whose edge lies at the zone-boundary point k = (0, 1, 0.5): 13.8 mₑ at 8° from [101], 26.5 along b and 110 along [10−1], with a harmonic mean of 25.1. Their density-of-states mass, that of one band with both spins which would hold as many carriers as all their valleys do, is 10.4 mₑ. At the edge's own wavevector, the next band of its spin lies 2.10 eV higher. Among the states within 0.1 eV of the edge, that vertical distance falls to about 0.96 eV. The other spin's edge lies about 0.32 eV higher.", "Holes, whose edge lies at the zone-boundary point k = (0, 0, 0.5): 14.0 mₑ at 10° from [10−1], 74 at 17° from [101] and 100 along b, with a harmonic mean of 31.7. Their density-of-states mass, that of one band with both spins which would hold as many carriers as all their valleys do, is 18.1 mₑ. At the edge's own wavevector, the next band of its spin lies 1.27 eV lower. Among the states within 0.1 eV of the edge, that vertical distance falls to about 1.06 eV. The other spin's edge lies about 0.93 eV lower.", "The gap of these bands, 1.32 eV, is well under HSE06's, 3.07, so their edges may be other states than the real ones, or have other shapes.", "The remaining notes are on the crystal's structure and ground state.", "The magnetic order is undecided, since the lowest states are too close to rank with confidence.", "Without a U, the gap in r²SCAN of a compound with moments on an open d shell can be several times too narrow."], "on_the_method": {"known_error": "We have no test on magnets or on bands as narrow as its electrons' and holes', whose masses depend strongly on the functional, and whose real carriers often hop as small polarons."}}, "run_times": {"this_property": ["r²SCAN single point with band energies, 4 runs (9 atoms, 240 k-points, spin-polarised): from 27 s (bands at 109 k-points) to 71 s (bands at 320 k-points) on 16 vCPUs (Intel Xeon), summing to 3.2 min.", "BoltzTraP2, band interpolation and Boltzmann transport (9 atoms, 3 bands, 234 irreducible k-points): 5 s on 4 vCPUs (AMD EPYC).", "Together these used 52 vCPU-minutes."]}}